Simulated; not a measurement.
{"material": "amorphous Hf₈₃Al₁₂Zr₅ oxide", "family": "amorphous high-κ oxides", "design": {"base": "Hf", "second": "Al", "second_percent": 12, "third": "Zr", "third_percent": 5, "fourth": null, "fourth_percent": 0, "nitrogen": 0}, "nominal_atomic_percent": {"Al": 4.08, "Hf": 28.23, "O": 65.99, "Zr": 1.7}, "method": "One cell of this glass, which learned potentials quenched from the melt and DFT then relaxed. One cell's values scatter about the glass's. Springs kept the hot anions from pairing. So fast a quench leaves more disorder than a real glass has, and the composition may really crystallise or unmix. VASP then calculated the cells in r²SCAN+rVV10 at one k-point, without spin. A cell counts as relaxed if no force is over 0.15 eV/Å. A learned potential proposes how the ions follow a strain or a field, and directions in which it slides are pinned. That can leave one cell's modulus a fifth too high. The moduli are Voigt's averages, an upper bound. Neighbours are counted within 1.32 times the cation's usual distance to its three nearest anions, and their means are over the cations. The mean bond length averages each kind of bond's median. The formation energy is from the elements' crystals and molecules, whose runs had their own cutoff and k-meshes, with no correction. The electrons' responses are plain r²SCAN's. The spectrum is of independent electrons on a finer mesh, with the empty bands raised by HSE06's shift. Tauc's line is fitted where α is 30,000 to 200,000 per cm, and no gap is given where it ends well below the cells' lowest transitions. The index is at 633 nm, from ε∞ in a finite field, with that spectrum's dispersion.", "check_against_measurements": {"summary": "Against measurements on dense films and bulk glasses of oxides and oxynitrides, this method's mean error, and its root-mean-square error in a change, were: density 1% low and 5% (45 cases); Young's modulus 18% low and 21% (29 cases); index 1% high and 3% (34 cases); dielectric constant κ 3% low and 37% (76 cases); Tauc gap 13% low and 23% (31 cases, and 1 with no value). Over amorphous materials of all sorts, they were 1% high and 2% for 50 bond lengths, and 1% high and 13% for 53 coordination numbers. No formation energy or thermal conductivity was compared.", "properties": {"density": {"bar": "met", "least_change_taken_as_resolved": "12%"}, "Young's modulus": {"bar": "missed, with an error in a change of 21% (23% among films), against a bar of 11% and 64% for predicting no change", "least_change_taken_as_resolved": "26%"}, "refractive index": {"bar": "missed, with an error in a change of 4.1% among films, against a bar of 3.5% and 19% for predicting no change", "least_change_taken_as_resolved": "7%"}, "dielectric constant κ": {"bar": "missed, with an error in a change of 37% (45% among films), against a bar of 15% and 90% for predicting no change", "least_change_taken_as_resolved": "57%"}, "Tauc gap": {"bar": "missed, with an error in a change of 23%, against a bar of 9% and 39% for predicting no change", "least_change_taken_as_resolved": "26%"}, "mean bond length": {"bar": "missed, with an error in a change of 2.7% among films, against a bar of 2% and 22% for predicting no change", "least_change_taken_as_resolved": "4%"}, "mean coordination number": {"bar": "missed, with an error in a change of 13% (15% among films), against a bar of 10% and 69% for predicting no change", "least_change_taken_as_resolved": "17%"}}}, "atoms_in_the_cell": {"Al": 4, "Hf": 28, "O": 66, "Zr": 2}, "density_g_per_cm3": 8.654, "youngs_modulus_gpa": 147.634, "mean_coordination": 6.235, "mean_bond_length_angstrom": 2.082, "formation_energy_ev_per_atom": -3.672, "bulk_modulus_gpa": 117.694, "shear_modulus_gpa": 57.181, "failures": [], "structure_from_the_learned_potential": {"cubic_cell_side_angstrom": 10.738, "positions_angstrom": {"Al": [[8.824, 5.643, 7.696], [10.151, 4.762, 5.109], [7.574, 2.582, 5.452], [5.242, 3.766, 4.586]], "Hf": [[4.298, 6.872, 4.75], [8.029, 6.731, 4.359], [6.38, 10.449, 0.094], [7.917, 3.696, 9.716], [6.58, 7.393, 9.218], [2.335, 4.357, 5.229], [1.527, 10.032, 2.725], [4.105, 8.865, 7.442], [8.369, 6.63, 1.199], [0.942, 6.426, 2.622], [4.927, 2.55, 10.277], [1.856, 10.613, 9.753], [8.878, 9.761, 3.281], [5.151, 9.897, 3.83], [2.977, 5.223, 10.222], [10.585, 1.964, 4.0], [5.157, 4.716, 7.682], [5.448, 5.251, 1.563], [1.474, 6.685, 7.608], [5.481, 1.183, 7.371], [1.782, 2.736, 1.01], [9.575, 0.419, 0.308], [10.7, 9.661, 5.758], [2.104, 2.677, 8.259], [3.084, 1.129, 5.275], [9.537, 8.722, 8.753], [10.669, 5.395, 10.225], [7.628, 9.815, 6.339]], "O": [[7.077, 10.021, 4.306], [1.292, 4.836, 1.269], [10.016, 5.986, 3.746], [9.499, 4.204, 8.603], [4.612, 8.812, 5.411], [9.251, 3.139, 5.215], [5.326, 0.7, 9.404], [5.037, 6.953, 7.969], [1.445, 1.653, 2.651], [3.259, 10.599, 3.63], [0.521, 1.472, 0.114], [8.938, 4.827, 0.369], [0.696, 3.836, 4.127], [0.263, 8.847, 3.908], [10.103, 6.604, 8.52], [0.495, 8.468, 7.284], [6.218, 3.575, 6.135], [1.319, 3.858, 9.809], [4.517, 7.923, 3.031], [7.889, 0.146, 1.716], [9.366, 2.254, 2.497], [5.39, 8.763, 10.171], [10.423, 6.81, 1.004], [4.844, 4.66, 9.711], [9.425, 0.368, 4.725], [0.741, 5.29, 6.312], [8.178, 10.184, 9.854], [10.374, 10.371, 1.999], [7.337, 5.61, 2.684], [5.939, 9.863, 7.454], [9.367, 10.177, 7.272], [7.19, 5.45, 8.444], [1.161, 0.37, 4.939], [0.039, 9.747, 10.015], [6.28, 6.783, 5.141], [6.52, 3.723, 0.723], [2.0, 8.096, 2.129], [8.433, 7.683, 10.189], [3.69, 3.695, 0.942], [4.913, 5.093, 3.444], [8.795, 5.627, 5.967], [5.088, 0.833, 5.214], [2.9, 7.441, 6.453], [5.393, 9.757, 1.76], [2.399, 6.028, 4.023], [7.833, 8.091, 7.709], [2.84, 9.065, 8.981], [3.547, 0.195, 7.056], [1.183, 0.989, 8.25], [8.242, 7.999, 2.662], [6.698, 2.767, 3.822], [2.894, 5.017, 8.09], [2.947, 1.817, 10.131], [4.122, 2.744, 7.871], [8.878, 8.529, 5.191], [7.367, 1.166, 6.508], [6.387, 2.886, 8.705], [5.722, 1.444, 1.052], [1.591, 6.585, 9.681], [6.49, 6.501, 0.369], [1.878, 2.647, 6.267], [2.624, 10.159, 0.909], [4.219, 5.024, 5.842], [3.885, 6.459, 0.794], [8.394, 2.053, 10.683], [3.65, 2.93, 4.435]], "Zr": [[7.433, 2.258, 1.969], [3.908, 8.497, 1.125]]}}, "structure_relaxed_by_dft": {"cubic_cell_side_angstrom": 10.677, "positions_angstrom": {"Al": [[8.812, 5.453, 7.685], [10.196, 4.706, 5.032], [7.641, 2.669, 5.549], [5.202, 3.341, 4.703]], "Hf": [[4.431, 6.631, 4.953], [8.03, 6.677, 4.46], [6.187, 10.358, 0.058], [7.816, 3.733, 9.875], [6.68, 7.336, 9.159], [2.427, 4.204, 4.733], [1.592, 10.056, 2.65], [4.188, 8.868, 7.471], [8.393, 6.596, 1.315], [0.974, 6.736, 2.752], [4.757, 2.613, 10.321], [1.629, 0.163, 9.584], [8.581, 9.833, 3.239], [5.103, 9.326, 3.502], [2.928, 5.268, 10.3], [10.488, 1.873, 3.92], [5.17, 4.705, 7.709], [5.422, 5.607, 1.886], [1.55, 6.506, 7.495], [5.529, 1.328, 7.462], [1.571, 2.865, 0.947], [9.389, 0.342, 0.373], [0.022, 9.504, 5.64], [2.054, 2.93, 8.096], [3.09, 1.078, 5.213], [9.629, 8.55, 8.596], [10.557, 5.599, 10.222], [7.662, 9.89, 6.305]], "O": [[6.795, 10.054, 4.3], [1.275, 5.007, 1.231], [9.973, 6.013, 3.767], [9.391, 4.139, 8.725], [4.666, 8.663, 5.335], [9.321, 3.087, 5.201], [5.103, 0.73, 9.426], [5.11, 6.847, 7.922], [1.337, 1.575, 2.509], [3.417, 10.427, 3.614], [0.311, 1.501, 0.041], [8.993, 4.746, 0.604], [0.639, 3.766, 3.878], [0.651, 8.537, 3.928], [10.207, 6.449, 8.217], [0.613, 8.411, 7.211], [6.352, 3.715, 6.215], [1.171, 3.987, 9.736], [5.046, 7.349, 3.1], [7.594, 0.041, 1.699], [9.184, 1.931, 2.454], [5.288, 8.752, 9.659], [10.396, 6.982, 1.143], [4.792, 4.659, 9.74], [9.33, 0.282, 4.758], [0.92, 5.125, 6.134], [7.998, 9.821, 9.945], [10.235, 10.145, 2.046], [7.332, 5.617, 2.802], [5.948, 9.958, 7.32], [9.435, 10.085, 7.229], [7.18, 5.392, 8.459], [1.136, 0.327, 4.747], [10.614, 9.755, 9.89], [6.361, 6.537, 5.423], [6.391, 3.821, 0.9], [2.174, 8.189, 1.944], [8.728, 7.174, 9.971], [3.481, 3.685, 0.968], [4.939, 4.798, 3.626], [8.85, 5.504, 5.964], [4.981, 1.682, 5.553], [3.004, 7.411, 6.527], [4.996, 9.397, 1.415], [2.517, 6.081, 3.929], [7.835, 8.124, 7.659], [2.823, 9.194, 9.07], [3.529, 0.064, 6.908], [1.117, 1.21, 8.021], [8.104, 8.004, 2.732], [6.778, 2.645, 3.936], [2.861, 5.035, 8.178], [2.729, 1.976, 10.022], [4.073, 2.782, 7.982], [8.849, 8.532, 5.108], [7.434, 1.252, 6.587], [6.337, 2.875, 8.791], [5.535, 1.409, 1.137], [1.621, 6.743, 9.665], [6.558, 6.67, 0.458], [2.039, 2.661, 6.073], [2.414, 10.327, 0.777], [4.057, 4.766, 5.921], [3.908, 6.589, 0.753], [8.136, 1.936, 10.656], [3.53, 2.737, 3.977]], "Zr": [[7.197, 2.247, 2.005], [3.453, 8.571, 0.309]]}}, "run_times": ["melt and quench on the learned potential PET-MAD-S 1.6 (with VASP's single points, to correct its pressure), 6 runs (100 atoms): 5,924 to 9,275 s each on 4 vCPUs (AMD EPYC).", "r²SCAN+rVV10 relaxation in VASP, 6 runs (100 atoms): 446 to 1,217 s each on 16 vCPUs (AMD EPYC).", "r²SCAN response to a field in VASP, 4 runs (100 atoms): 1,337 to 2,215 s each on 16 vCPUs (AMD EPYC).", "r²SCAN+rVV10 force constants in VASP, 4 runs (100 atoms): 475 to 715 s each on 16 vCPUs (AMD EPYC, Intel Xeon).", "r²SCAN+rVV10 elastic constants in VASP, 6 runs (100 atoms): 995 to 2,083 s each on 16 vCPUs (AMD EPYC).", "HSE06 levels in VASP, 4 runs (100 atoms): 259 to 442 s each on 16 vCPUs (AMD EPYC, Intel Xeon).", "r²SCAN optical spectrum in VASP, 4 runs (100 atoms): 622 to 875 s each on 16 vCPUs (AMD EPYC, Intel Xeon)."]}